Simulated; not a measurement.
{"formula": "SrCaS2", "space_group": "P6_3/mmc", "property": "band gap", "method": {"name": "HSE06, without phonons or spin–orbit coupling, but for the values that name the coupling", "program": "dft", "known_error": "In our tests on 150 semiconductors to which it gave 1 to 4 eV, HSE06 missed the measured gap by 0.3 eV on average, and was up to about 1 eV too narrow in ionic ones."}, "caution": "The crystal's structure or ground state is in some doubt; see the notes after the results.", "values": {"band_gap_eV": 3.18, "gap_type": "indirect", "valence_top_at": "Γ", "conduction_bottom_at": "M", "least_direct_gap_eV": 3.89, "least_direct_gap_at": "M", "band_gap_with_spin_orbit_eV": 3.18}, "structure": {"cell": {"a": 4.08, "c": 13.842}, "sites": [["Sr", "2c", "1/3", "2/3", 0.25], ["Ca", "2a", 0, 0, 0], ["S", "4f", "1/3", "2/3", 0.6166]], "relaxed_in": "r²SCAN+rVV10", "starting_structure": "a calculated one from the Alexandria database"}, "ground_state": {"method": "r²SCAN+rVV10", "program": "dft", "energy_above_hull_meV_per_atom": 63, "band_gap_eV": 2.55, "magnetic_order": "none"}, "notes_on_the_results": {"notes": ["Spin–orbit coupling doesn't change the gap in r²SCAN on this structure, and so is taken not to change HSE06's.", "The remaining notes are on the crystal's structure and ground state.", "Another structure of this formula, one from Alexandria in space group R-3m, lies 50 meV per atom below the crystal."]}, "run_times": {"this_property": ["HSE06 single point (8 atoms, 72 k-points): 7 s on 16 vCPUs (AMD EPYC).", "r²SCAN single point, 2 runs (8 atoms): 7 s (72 k-points) and 14 s (243 k-points) on 4 vCPUs.", "r²SCAN single point with band energies, 2 runs (8 atoms, 72 k-points): 11 s (bands at 47 k-points) and 15 s (bands at 8 k-points) on 4 vCPUs.", "r²SCAN+SOC single point with band energies (8 atoms, 72 k-points, with a search for the band edges over many further k-points): 6 s on 16 vCPUs (AMD EPYC).", "Together these used 6.6 vCPU-minutes.", "Of these, the runs added for a study of the band edges with spin–orbit coupling (methods run: r²SCAN, r²SCAN+SOC) used 4.7 vCPU-minutes.", "A calculation may also rest on runs that weren't added for it."]}}